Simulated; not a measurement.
{"formula": "Bi2O2(SeO3)", "space_group": "Aem2", "property": "relaxed structure and ground state", "method": {"name": "r²SCAN+rVV10", "program": "dft", "spin_orbit_shift_from": {"band gap": "r²SCAN+rVV10+SOC", "formation energy": "r²SCAN+rVV10+SOC"}, "in_general": "The crystal is relaxed with density functional theory in a plane-wave PAW code, using r²SCAN+rVV10, with spin. That is r²SCAN, a meta-GGA functional, with the nonlocal rVV10 term for dispersion forces. DFT starts from a learned potential's guess (PET-MAD or PET-OMat) where that lies near the starting structure, and from the starting structure too where the guess goes far. A few collinear magnetic orders are tried wherever a moment survives, and the relaxation keeps the starting symmetry unless such an order lowers it. All this is at 0 K, for perfectly ordered crystals, without zero-point energy, spin–orbit coupling or a Hubbard U.", "caveats": ["The edges weren't searched for, so the gap with spin–orbit coupling may be narrower."]}, "structure": {"cell": {"a": 11.324, "b": 16.244, "c": 5.475}, "sites": [["Bi", "4c", 0.1193, 0.25, 0], ["Bi", "4c", 0.379, 0.25, 0.4682], ["Bi", "8d", 0.1113, 0.0851, 0.4653], ["Se", "8d", 0.3599, 0.0852, 0.9533], ["O", "4a", 0, 0, 0.2499], ["O", "4c", 0.2045, 0.25, 0.3635], ["O", "8d", 0.0109, 0.1625, 0.1958], ["O", "8d", 0.2301, 0.0548, 0.0796], ["O", "8d", 0.3029, 0.1565, 0.7525], ["O", "8d", 0.4221, 0.1452, 0.1732]], "relaxed_in": "r²SCAN+rVV10", "starting_structure": "a measured one from the Crystallography Open Database", "before_relaxation": {"space_group": "Aem2", "cell": {"a": 11.425, "b": 16.244, "c": 5.487}, "sites": [["Bi", "4c", 0.1211, 0.25, 0], ["Bi", "4c", 0.3767, 0.25, 0.4642], ["Bi", "8d", 0.1106, 0.0854, 0.4611], ["Se", "8d", 0.3582, 0.0867, 0.9544], ["O", "4a", 0, 0, 0.2511], ["O", "4c", 0.2027, 0.25, 0.3631], ["O", "8d", 0.0123, 0.1619, 0.1891], ["O", "8d", 0.2312, 0.0565, 0.0801], ["O", "8d", 0.3046, 0.155, 0.7471], ["O", "8d", 0.4191, 0.1487, 0.1661]]}}, "values": {"volume_Å3_per_atom": 15.74, "density_g_per_cm3": 7.61, "formation_energy_eV_per_atom": -1.257, "cohesive_energy_eV_per_atom": 4.01, "band_gap_eV": 3.32, "least_direct_gap_eV": 3.32, "formation_energy_with_spin_orbit_eV_per_atom": -1.14, "band_gap_with_spin_orbit_eV": 2.98, "magnetic_order": "none"}, "measured": ["Measured at an unlisted temperature: a = 11.425 Å, b = 16.244 Å and c = 5.487 Å (Rademacher et al., Zeitschrift für Kristallographie - New Crystal Structures 216, 29, 2001; COD 8100904). The relaxed volume is 1.1% smaller. In the measured cell, the relaxed fractional coordinates put every atom within 0.07 Å of its measured place."], "notes_on_the_results": {"notes": ["Relaxed Bi₂O₂(SeO₃): space group Aem2, 32 atoms in the primitive cell, 15.74 Å³ per atom, 7.61 g/cm³", "Neighbours: Bi1 has 7 O (3 at 2.16 to 2.21 and 4 at 2.64 to 2.91 Å) [2 more O at 3.44 Å]. Bi2 has 5 O (1 at 2.06, 2 at 2.34 and 2 at 2.40 Å) [2 more O at 3.04 Å]. Bi3 has 8 O at 2.21 to 2.93 Å. Se has 3 O (2 at 1.70 and 1 at 1.72 Å) [SeO₃ trigonal pyramid]. O1 has 4 Bi (2 at 2.21 and 2 at 2.43 Å). O2 has 4 Bi (1 at 2.06, 1 at 2.21 and 2 at 2.93 Å, the nearest two 132° apart). O3 has 4 Bi (3 at 2.16 to 2.26 and 1 at 2.64 Å). O4 has 1 Se at 1.70 Å and 2 Bi at 2.55 and 2.71 Å. O5 has 1 Se at 1.72 Å and 3 Bi (1 at 2.34, 1 at 2.91 and 1 at 2.92 Å). O6 has 1 Se at 1.70 Å and 1 Bi at 2.40 Å (Se–O–Bi 143°). The shortest Bi–Bi distance is 3.70 Å.", "The strongest bonds, judged by their lengths, form layers, and the shortest contact between those is Bi–O at 3.04 Å.", "Formation energy: −1.257 eV per atom, from rhombohedral Bi (space group R-3m), trigonal Se (space group P3_121) and O₂ molecules.", "Magnetism: no moments survive from a start with parallel spins.", "Band gap (r²SCAN+rVV10): 3.32 eV, direct, at the zone-boundary point k = (0.5, 1, 0). Here k is in the reciprocal axes of the conventional cell.", "Band gap in r²SCAN+rVV10, with spin–orbit coupling: 2.98 eV, against 3.32 eV without it. The edges weren't searched for, so the gap with it may be narrower. With it the least direct gap is 3.03 eV.", "In r²SCAN+rVV10 the coupling raises the formation energy by 0.117 eV per atom, to −1.140."]}, "run_times": {"this_calculation": ["The learned potential PET-MAD, first guess at the structure, which DFT may not use (32 atoms): 16 s on 4 vCPUs (AMD EPYC).", "r²SCAN+rVV10 single point, 2 runs (32 atoms): 24 s (12 k-points) and 40 s (16 k-points, spin-polarised) on 4 vCPUs.", "r²SCAN+rVV10 relaxation (32 atoms, 16 k-points, 12 steps): 2.0 min on 4 vCPUs (Intel Xeon 6975P-C).", "r²SCAN+rVV10 relaxation (32 atoms, 96 k-points, 2 steps): 33 s on 16 vCPUs (Intel Xeon).", "r²SCAN+rVV10 single point with band energies, 3 runs (32 atoms, 24 k-points): from 58 s (bands at 15 k-points) to 99 s (bands at 50 k-points) on 4 vCPUs (Intel Xeon), summing to 4.1 min.", "r²SCAN+rVV10+SOC single point with band energies (32 atoms, 12 k-points, bands at 11 k-points): 93 s on 4 vCPUs (Intel Xeon 6975P-C).", "Together these used 45 vCPU-minutes."]}}